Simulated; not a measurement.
{"formula": "Mg2FeNbO6", "space_group": "R3", "property": "surface energy and band edges", "of": {"face": "(0 0 0 1)", "terminations": ["Mg, with 3 O at 0.87 Å beneath it as cut", "Fe, with 3 O at 0.83 Å beneath it as cut"]}, "method": {"name": "r²SCAN+U (U = 2.5 eV on Fe) on a slab", "program": "dft"}, "notes": ["The cut breaks 13.1 Fe–O (2.19 Å) and 13.1 Mg–O (2.13 Å) bonds per nm², for the two new faces together.", "The slab's two sides differ, so its energy and stress are their means, and any pair of numbers is in the order of the terminations.", "With a U, the d or f electrons at a face may have several states, and no other was sought.", "The slab is bare and stoichiometric. A learned potential (PET-OMat) chose its cut.", "The remaining notes are on the crystal's structure and ground state.", "In our tests on oxides, the gap in r²SCAN with a U missed measured ones by 0.5 eV on average, and was about as often too wide as too narrow.", "r²SCAN+U can choose the wrong magnetic order, or give one to a crystal that really has none."], "caution": "Some of these results are doubtful; see the notes after them.", "structure": {"cell": {"a": 5.14, "c": 13.893}, "sites": [["Mg", "3a", 0, 0, 0], ["Mg", "3a", 0, 0, 0.4965], ["Fe", "3a", 0, 0, 0.7126], ["Nb", "3a", 0, 0, 0.2086], ["O", "9b", 0.0366, 0.3481, 0.2705], ["O", "9b", 0.0411, 0.6827, 0.7724]], "relaxed_in": "r²SCAN+U (U = 2.5 eV on Fe)", "starting_structure": "a calculated one from the Alexandria database", "slab": {"atoms": 60, "thickness_A": 27.8, "surface_cell": {"a": 5.14, "b": 5.14, "gamma": 120.0}}}, "values": {"mean_surface_energy_J_per_m2": null, "ionisation_energy_eV": null, "electron_affinity_eV": null}, "ground_state": {"method": "r²SCAN+U", "program": "dft", "energy_above_hull_meV_per_atom": 33, "magnetic_order": "antiferromagnetic"}, "notes_on_the_results": {"notes": ["As cut, the slab has an electric field inside, from a polar cut or from charge that passes between its sides, and it wasn't relaxed. Another termination of this face needn't have one. Such a field tilts a slab's levels, and makes its energy depend on its thickness. So its figures are unreliable, and none is given as a value."], "on_the_method": {"known_error": "None applies, since it gives no value."}}, "run_times": {"this_property": ["The learned potential PET-OMat, first guess at the structure, which DFT may not use (20 atoms): 8 s on 4 vCPUs (AMD EPYC).", "The learned potential PET-OMat, screening and relaxations of candidate slabs, 8 runs: from 9 s (at most 96 atoms) to 8.7 min (at most 200 atoms, 7 faces) on 16 vCPUs (AMD EPYC), summing to 25 min.", "r²SCAN+U single point, 21 runs (spin-polarised): from 8 s (20 atoms, 90 k-points) to 23 min (100 atoms, 55 k-points, cell with vacuum) on 16 vCPUs, summing to 94 min.", "r²SCAN+U single point, 3 runs (20 atoms, spin-polarised): from 28 s (48 k-points) to 74 s (56 k-points) on 4 vCPUs (Intel Xeon), summing to 2.4 min.", "r²SCAN+U single point (160 atoms, 44 k-points, spin-polarised, cell with vacuum): 27 min on 32 vCPUs (Intel Xeon).", "r²SCAN+U relaxation in a fixed cell, 2 runs (4 k-points, spin-polarised, cell with vacuum): 2.3 min (80 atoms, 6 steps) and 2.7 min (120 atoms, 8 steps) on 16 vCPUs (Intel Xeon).", "r²SCAN+U single point with band energies (120 atoms, 9 k-points, bands at 17 k-points, spin-polarised, cell with vacuum): 7.3 min on 16 vCPUs (Intel Xeon).", "r²SCAN+U single point with band energies (20 atoms, 32 k-points, bands at 1 k-point, spin-polarised): 12 s on 4 vCPUs (Intel Xeon).", "HSE06 single point with band energies (20 atoms, 32 k-points, bands at 5 k-points, spin-polarised): 2.1 min on 16 vCPUs (AMD EPYC).", "HSE06 single point (80 atoms, 4 k-points, spin-polarised, cell with vacuum): 7.2 min on 16 vCPUs (Intel Xeon).", "Together these used 52 vCPU-hours.", "These runs were for 7 cuts of its faces together."]}}